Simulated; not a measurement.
{"formula": "Pd2AgZn3", "space_group": "P4/mmm", "property": "Bader charges", "method": {"name": "r²SCAN, with Bader's analysis of the density", "program": "our DFT code", "known_error": "In our tests on over 100 crystals, our DFT code's and VASP's mean charges of an element differed by 0.01 e in the median, and by about 0.3 e at most, in perchlorates, where our DFT code's match a calculation with all the electrons."}, "notes": ["Sites are numbered by element in the order of the structure's list, and are given only where an element's atoms differ by 0.05 e or more.", "A Bader charge is not an oxidation state: in a salt it's usually smaller, and in an alloy it also counts how the atoms share the space.", "Our own script averages the atoms' charges, and gives any maximum of the density on a bond between two like atoms of a non-metal or metalloid to those atoms.", "Electrons between the atoms, as in an electride, count as an atom's unless the density has a maximum there."], "structure": {"cell": {"a": 2.925, "c": 10.159}, "sites": [["Pd", "2g", 0, 0, 0.3397], ["Ag", "1a", 0, 0, 0], ["Zn", "1d", 0.5, 0.5, 0.5], ["Zn", "2h", 0.5, 0.5, 0.1804]], "relaxed_in": "r²SCAN", "starting_structure": "a calculated one from the Alexandria database"}, "values": {"mean_charges_e": {"Pd": -0.49, "Ag": -0.26, "Zn": 0.41}, "charges_of_unlike_sites_e": {"Zn1": 0.47, "Zn2": 0.38}, "mean_basin_volumes_Å3": {"Pd": 16.8, "Ag": 17.7, "Zn": 11.9}}, "ground_state": {"method": "r²SCAN", "program": "our DFT code", "energy_above_hull_meV_per_atom": 25, "magnetic_order": "none"}, "run_times": {"this_property": ["Our DFT code, r²SCAN single point with Bader charges (6 atoms, 972 k-points): 17 s on 4 vCPUs (AMD EPYC)."]}}